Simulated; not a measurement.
{"formula": "BaSrMgP2", "space_group": "Cmc2_1", "property": "piezoelectric response", "method": {"name": "r²SCAN+rVV10, from the Berry phases and stresses of strained cells, the Born charges and the vibrations at Γ, at 0 K, with the response to a field in r²SCAN", "program": "dft", "known_error": "In our tests of r²SCAN on three crystals like wurtzite, d₃₃ was 2 to 20% from the measured one, and a soft crystal's coefficients, or those whose electrons' and atoms' parts largely cancel, can be much further off."}, "notes": ["The coefficients are the independent ones of one domain, in Voigt's notation, with x along a and y in the plane of a and b. e is for a held strain, and d for a free crystal. Both change sign in the inverted crystal.", "The remaining notes are on the crystal's structure and ground state.", "The gap in r²SCAN+rVV10 is typically 20 to 30% too narrow, by our tests."], "structure": {"cell": {"a": 4.344, "b": 16.009, "c": 8.121}, "sites": [["Ba", "4a", 0, 0.054, 0], ["Sr", "4a", 0, 0.2009, 0.3403], ["Mg", "4a", 0, 0.4037, 0.1381], ["P", "4a", 0, 0.1785, 0.7039], ["P", "4a", 0, 0.4456, 0.8125]], "relaxed_in": "r²SCAN+rVV10", "starting_structure": "a calculated one, made by putting other elements into a structure from the Materials Project or the Crystallography Open Database and relaxing it with the learned potential PET-OMat"}, "values": {"largest_longitudinal_e_C_per_m2": 0.42, "largest_longitudinal_d_pC_per_N": 9.6, "largest_shear_d_pC_per_N": 19.6, "size_of_hydrostatic_d_pC_per_N": 2.4, "largest_longitudinal_g_mV_m_per_N": 70.2, "largest_thickness_coupling_k2_percent": 2.0, "largest_shear_thickness_coupling_k2_percent": 6.6, "largest_clamped_film_e31f_C_per_m2": 0.56, "largest_harvesting_figure_GPa": 2.4, "e_C_per_m2": {"e15": -0.07, "e24": -0.46, "e31": 0.01, "e32": -0.23, "e33": 0.17}, "d_pC_per_N": {"d15": -1.9, "d24": -19.6, "d31": -0.5, "d32": -8.1, "d33": 6.2}, "elastic_constants_GPa": {"C11": 88.3, "C12": 15.3, "C13": 28.8, "C22": 56.9, "C23": 38.0, "C33": 79.7, "C44": 23.6, "C55": 34.7, "C66": 27.9}}, "ground_state": {"method": "r²SCAN+rVV10", "program": "dft", "energy_above_hull_meV_per_atom": 49, "magnetic_order": "none"}, "notes_on_the_results": {"notes": ["The longitudinal e is largest in size along (x, y, z) = (0.00, 0.84, 0.54), at −0.42 C/m². Of that, +0.06 comes from the electrons with the atoms held, and −0.48 from the atoms' shifts.", "A plate's most nearly longitudinal thickness vibration has a coupling k² of up to 2.0%, with the plate's normal along (x, y, z) = (0.00, 0.89, 0.45). Along it, the static permittivity with the cell held is 14.7, and the stiffness against stretching is 67 GPa. A shear thickness vibration's k² is up to 6.6%, with the normal along b. Its motion is along (x, y, z) = (0.00, 0.00, 1.00), with an e of 0.46 C/m² in size and a stiffness at zero field of 23.6 GPa. The static permittivity along that normal is 14.6.", "In a film that its substrate holds in the plane, the transverse coefficient e₃₁,f, which is the charge on its faces for a stretch in the plane, is up to 0.56 C/m² in size, with the film's normal along (x, y, z) = (0.00, 0.85, 0.53). With that normal, e₃₁,f is +0.56 C/m² for a stretch along (x, y, z) = (0.00, −0.53, 0.85), against +0.12 for one across that. Of the +0.56, −0.04 comes from the electrons with the atoms held, and +0.60 from the atoms' shifts. The harvesting figure e₃₁,f²/ε is up to 2.4 GPa, with the normal along (x, y, z) = (0.00, 0.85, 0.53), where the film's relative permittivity is 15.0.", "In size, the largest longitudinal d is 9.6 pC/N, along (x, y, z) = (0.00, 0.85, 0.52). The largest voltage coefficient g of a plate with electrodes on its faces, which is d over the free crystal's permittivity, both along its normal, is 70.2 mV m/N, along (x, y, z) = (0.00, 0.85, 0.53). The largest shear coefficient of any cut is 19.6 pC/N in size, with the field along b, and the shear in a plane that contains the field. The hydrostatic coefficient, which is the polarisation that an equal pressure on all sides gives, is 2.4 pC/N in size. For a field along the polar axis, in whichever sense gives the larger result, the least of the three principal strain coefficients is −6.2 pC/N.", "The remaining notes are on the crystal's structure and ground state.", "The crystal lies 49 meV per atom above another structure of this formula, one from OQMD in space group Cmc2_1 too but with its atoms arranged differently."]}, "run_times": {"this_property": ["r²SCAN+rVV10 finite-difference Γ-point phonons with their ground state (10 atoms, 48 k-points): 54 s on 16 vCPUs (Intel Xeon).", "r²SCAN DFPT permittivity and Born charges with their ground state (10 atoms, 48 k-points, further k-points of its own for the field's response): 23 s on 16 vCPUs (Intel Xeon).", "r²SCAN+rVV10 single point with Berry-phase polarisation, 2 runs (10 atoms, 256 k-points): 13 to 26 s each on 16 vCPUs.", "r²SCAN+rVV10 single point with Berry-phase polarisation, 5 runs (10 atoms, 256 k-points): 28 to 66 s each on 4 vCPUs, summing to 3.4 min.", "Together these used 44 vCPU-minutes."]}}